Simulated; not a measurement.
{"formula": "AgGaS1.25Se0.75", "space_group": "I-42d", "property": "random alloy", "of": {"alloy": "AgGa(S1-xSex)2", "x": 0.375}, "method": {"name": "r²SCAN on a special quasirandom cell of 96 atoms, at 0 K and without the entropy of mixing; the gap is HSE06's without spin–orbit coupling, self-consistent on one k-point, plus what a dense mesh adds in the end members, and with degenerate band edges averaged", "program": "The DFT code, and icet 4.0 for the arrangement", "known_error": "In our tests on 14 alloys of tetrahedral semiconductors, the gap (with spin–orbit coupling, where that was calculated) was on average 0.2 eV narrower than the measured one (mostly at low temperature); outside the nitrides the bowing was on average 0.1 eV off, and usually too small; and six alloys' interaction parameters lay on average 0.03 eV from those fitted to phase diagrams, usually above."}, "notes": ["The gap with spin–orbit coupling is HSE06's, less the 0.02 eV that the coupling takes from the end members' gaps in r²SCAN, in proportion.", "The distances are means over each shared site's 4 nearest atoms."], "values": {"band_gap_eV": 1.86, "band_gap_with_spin_orbit_eV": 1.84, "gap_type": "direct", "valence_top_at": "Γ", "conduction_bottom_at": "Γ", "bowing_at_this_x_eV": 0.29, "end_members_gaps_in_this_structure_eV": {"AgGaS2": 2.25, "AgGaSe2": 1.4}, "mixing_energy_meV_per_atom": 5.3, "interaction_parameter_eV_per_shared_site": 0.045, "formation_energy_eV_per_atom": -0.594, "density_g_per_cm3": 5.06, "volume_Å3_per_atom": 22.7, "volume_above_vegards_law_percent": -0.2, "mean_nearest_neighbour_distances_Å": {"Ag–S": 2.56, "Ag–Se": 2.66, "Ga–S": 2.3, "Ga–Se": 2.4}}, "structure": {"cell": {"a": 5.851, "c": 10.609}, "sites": [["Ag", "4a", 0, 0, 0], ["Ga", "4b", 0, 0, 0.5], [{"S": 0.625, "Se": 0.375}, "8d", 0.2864, 0.25, 0.125]], "relaxed_in": "r²SCAN", "starting_structure": "one between the relaxed AgGaS2 and AgGaSe2, both begun in the structure of AgGaS2, which is a measured one from the Crystallography Open Database"}, "ground_state": {"method": "r²SCAN", "program": "dft", "energy_above_hull_meV_per_atom": 5}, "notes_on_the_results": {"notes": ["The structure is the supercell's average, in AgGaS2's symmetry, and the atoms lie up to 0.33 Å from its sites. A learned potential took the relaxation's first steps, and DFT finished it.", "The formation energy is relative to fcc Ag, α-Ga, orthorhombic S₈ and trigonal Se."]}, "run_times": {"this_property": ["r²SCAN single point, 2 runs (8 atoms): 9 s (75 k-points, spin-polarised) and 10 s (245 k-points) on 4 vCPUs (AMD EPYC).", "r²SCAN relaxation (8 atoms, 75 k-points, 5 steps): 10 s on 4 vCPUs (AMD EPYC).", "r²SCAN single point with band energies, 2 runs (8 atoms, 75 k-points): 6 s (bands at 3 k-points) and 9 s (bands at 38 k-points) on 4 vCPUs (AMD EPYC).", "The learned potential PET-MAD, first guess at the structure, which DFT may not use (8 atoms): 10 s on 4 vCPUs (Intel Xeon).", "r²SCAN single point, 5 runs (8 atoms): from 15 s (6×6×6 k-mesh) to 23 s (96 k-points) on 4 vCPUs (Intel Xeon), summing to 86 s.", "r²SCAN relaxation (8 atoms, 5×5×5 k-mesh, 4 steps): 18 s on 4 vCPUs (Intel Xeon).", "r²SCAN relaxation (96 atoms, 2×2×2 k-mesh, 4 steps): 3.2 min on 16 vCPUs (Intel Xeon).", "r²SCAN single point with band energies, 4 runs (8 atoms): from 7 s (12 k-points, bands at 4 k-points) to 28 s (5×5×5 k-mesh, bands at 70 k-points) on 4 vCPUs (Intel Xeon), summing to 57 s.", "r²SCAN single point with band energies (96 atoms, 1 k-point, bands at 1 k-point): 22 s on 16 vCPUs (Intel Xeon).", "The learned potential PET-MAD, relaxations of the shaken end members, with the choice of their supercell (96 atoms): 35 s on 4 vCPUs (Intel Xeon).", "HSE06 single point with band energies, 4 runs (8 atoms, bands at 4 k-points): from 21 s (12 k-points) to 43 s (75 k-points) on 16 vCPUs (Intel Xeon), summing to 1.9 min.", "icet and the learned potential PET-MAD, search for a special quasirandom structure, and its relaxation to start DFT from (96 atoms): 37 s on 4 vCPUs (Intel Xeon).", "r²SCAN+SOC single point with band energies, 2 runs (8 atoms, 12 k-points, bands at 4 k-points): 17 to 28 s each on 4 vCPUs (Intel Xeon).", "HSE06 single point with unfolded bands (96 atoms, 1 k-point, bands at 1 k-point): 16 min on 32 vCPUs (Intel Xeon).", "Together these used 10 vCPU-hours.", "Its runs, timed or not, include those on its pure end members."]}}